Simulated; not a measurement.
{"formula": "Dy2OS2", "space_group": "Pnma", "property": "point defect", "of": {"defect": "Dy vacancy", "site": ["Dy", "4c", 0.1645, 0.25, 0.7557]}, "method": {"name": "r²SCAN supercell at one k-point, searched from several starting structures in PBEsol, corrected for its size, and set against HSE06's band edges", "program": "VASP 6.6.1, with our DFT code for the band edges and the permittivity, and pydefect 0.10.1 for the correction"}, "notes": ["Aligned by the mean electrostatic potential, HSE06's valence-band top lies 0.41 eV below r²SCAN's, and its conduction-band bottom 0.14 eV above r²SCAN's, whose gap is 2.58 eV with the supercell's settings. The 4f electrons of Dy are held in the core, so any band edge, level or trapping that they would bring is left out. Unless it is said below, a deep level stays put while those edges move, so its depth changes by that edge's shift.", "At a charge of −1 or above, the vacancy's holes can bond the anions around it in many ways. So further starting structures brought those anions together, or moved one towards the empty site. The most promising new structures, if any, were also relaxed in r²SCAN, and count where it finds them clearly lower. A still lower one isn't ruled out.", "The remaining notes are on the crystal's structure and ground state.", "Dy is calculated as trivalent, with its 4f electrons held in the core, so their moment and levels are left out. Its PAW file is pslibrary's, regenerated with an added f projector that was set by agreement with VASP.", "The gap in r²SCAN is usually too narrow, but the 4f levels that are left out, above all Pr's and Tb's, can really lie inside a wide gap, and make the real one narrower still."], "caution": "Some of these results are doubtful; see the notes after them.", "values": {"host_band_gap_eV": 3.13, "stable_charges": [3, 1, -3], "further_charges_may_be_stable": true, "transition_levels": [{"charges": "+3/+1", "above_valence_band_eV": 0.48, "below_conduction_band_eV": 2.65}, {"charges": "+1/-3", "above_valence_band_eV": 1.17, "below_conduction_band_eV": 1.96}], "formation_energy_with_fermi_level_at_valence_band_top_eV": {"+3": 1.2, "+2": 1.86, "+1": 2.16, "0": 3.8, "-1": 4.66, "-3": 6.84}, "formation_energy_with_fermi_level_in_mid_gap_eV": 2.14, "growth_for_these_energies": {"favours_the_defect": "most", "chemical_potentials_from_elements_at_0_K_eV": {"Dy": -5.96}, "in_equilibrium_with": ["the phases into which the crystal would decompose, in its place", "solid Dy₂S₃ (structure by analogy)", "solid Dy₆S₁₁ (structure by analogy)"]}, "opposite_growth": {"chemical_potentials_from_elements_at_0_K_eV": {"Dy": -2.09}, "in_equilibrium_with": ["the phases into which the crystal would decompose, in its place", "solid Dy₂S₃ (structure by analogy)", "solid Dy₅S₇ from the Materials Project"], "adds_to_formation_energy_eV": 3.87}, "capture_of_a_carrier": {"charge_before": 0, "captures": "hole", "zero_phonon_line_eV": 1.64, "relaxation_energy_eV": 1.31, "mean_phonon_energy_meV": 20, "huang_rhys_factor": 65.6, "classical_barrier_to_nonradiative_capture_eV": 0.02, "emission_peak_if_radiative_eV": null, "emission_width_at_300_K_eV": null}}, "structure": {"cell": {"a": 15.536, "b": 3.796, "c": 6.727}, "sites": [["Dy", "4c", 0.0408, 0.25, 0.2054], ["Dy", "4c", 0.1645, 0.25, 0.7557], ["O", "4c", 0.0307, 0.25, 0.8689], ["S", "4c", 0.3187, 0.25, 0.5454], ["S", "4c", 0.4004, 0.25, 0.0133]], "relaxed_in": "r²SCAN", "starting_structure": "a measured one from the Crystallography Open Database"}, "ground_state": {"method": "r²SCAN", "program": "our DFT code", "energy_above_hull_meV_per_atom": 12, "magnetic_order_without_4f_moments": "none"}, "notes_on_the_results": {"notes": ["Charges from +3 to −3 were calculated, in a supercell of 80 atoms whose images lie 10.1 Å apart. There, at one mean-value k-point, away from Γ, VASP relaxed 36 defect structures with PBEsol, and then, with r²SCAN, the best at each charge that the defect held. A relaxation stops, often at its first step in the second functional, once it is predicted to gain under 4 meV more in the first or 8 meV in the second, and that gain is counted. One that runs out of steps may have up to 50 meV left. The size correction (after Kumagai and Oba) uses a static permittivity of 15.3 to 18.1 by axis. Of two sites it is on the one that is lowest at a charge of −3, by 0.81 eV in PBEsol. Its other charges were started only there, and on another site its levels may differ.", "The level (+3/+1) takes more than one electron at once (negative U), and there the charge +2 lies 0.18 eV higher. The level (+1/−3) takes more than one electron at once (negative U), and there the charge 0 lies 0.47 eV higher, −1 lies 0.15 eV higher and −2 lies 0.07 eV higher with its hole self-trapped (and its self-interaction taken out).", "At a charge of −3, its nearest O (at first 2.21 Å away) moves about 0.15 Å outwards, and its 2 nearest S (at first 2.70 Å away) move about 0.05 Å outwards. At a charge of +1, one S atom nearby moves 2.1 Å towards the site, and then has 2 S at 2.07 Å. At a charge of +3, one S atom nearby moves 2.9 Å, into the empty site, and then has 1 O at 1.62 Å and 2 S at 2.11 Å.", "At a charge of −1 it or the atoms near it can rearrange, but the best such structure that was found misses being stable by 0.15 eV where it comes nearest: one S atom nearby moves 1.4 Å, and then has 1 S at 2.09 Å.", "These energies put the crystal 12 meV per atom above its competing phases of other formulas, which is within the functional's error, so it is taken as level with them, which narrows the chemical potentials' range or fixes them.", "At a charge of 0 the defect can capture a hole from the valence-band top, which frees 1.64 eV. The atoms then move, by 4.7 amu^½ Å in mass-weighted distance, and give 1.31 eV to phonons, so the emission peaks at 0.33 eV. Of that relaxation, 0.15 eV is the correction for the cell's size, mostly for the ions' polarisation beyond it. The motion and its forces are only those within the cell. By the forces that set off that motion, the phonons' mean energy is 20 meV, and so the Huang–Rhys factor is 66. That makes the band 0.38 eV wide at half its height in the cold, and 0.63 eV at 300 K. The two states' parabolas cross 0.02 eV up, which is the classical barrier to capture without light. Any error in HSE06's gap passes into these energies. This capture is at the level (+1/0), 1.64 eV above the valence-band top and 1.49 eV below the conduction-band bottom. That isn't among the levels above, since the state at a charge of 0 misses being stable by 0.47 eV where it comes nearest. In that state, with one unpaired electron and 75% of the atoms' spin on two S, one S atom nearby moves 2.1 Å, and then has 1 S at 2.04 Å. Stiff modes rule the phonons' mean energy, so the Huang–Rhys factor is a lower bound. By these energies so much of what the capture frees goes to phonons that it would hardly give light, so its peak and width are only for information. In our tests in GaN, this method's emission peaks were 0.15 to 0.9 eV too low.", "With the Fermi level at the valence-band top, the formation energy is 5.74 eV at a charge of −2. By these runs that charge is never stable.", "O₂ is taken as no richer than at 1000 K and 1 bar, and all else is at 0 K. With the Fermi level less than 0.85 eV below the conduction-band bottom its energy is below zero, so it would form until it had pushed the Fermi level back.", "At a charge of +3 it has in effect become S on Dy's site beside a vacancy of S. No barrier to that change was calculated, so a plain vacancy may persist, with other levels. Only the nearest neighbours are listed, so longer bonds may be left out. HSE06 often makes so wide a gap too narrow, by a few tenths of an eV or, in the widest, by over 2 eV, so levels may lie further from one edge or both than is given, and one just inside the true gap may be missed. The edges' error also passes into the formation energies of charged states, and of those with a shallow or localised carrier.", "Another form of this crystal is 3 meV per atom lower, so this one may be unstable to a distortion that this supercell can't hold."], "on_the_method": {"known_error": "This sort of defect wasn't checked systematically, but donors' levels deeper than 0.1 eV were 0.4 eV from measured ones on average, and anion vacancies' 0.6 eV; formation energies were 0.5 eV off for Schottky and Frenkel pairs, nearly all in halides, and a like calculation of neutral oxygen vacancies was 0.8 eV off."}}, "run_times": {"this_property": ["Our DFT code, r²SCAN single point (20 atoms, 24 k-points): 19 s on 4 vCPUs (Intel Xeon).", "Our DFT code, HSE06 single point (20 atoms, 24 k-points): 2.0 min on 16 vCPUs (AMD EPYC).", "Our DFT code, r²SCAN single point with band energies (20 atoms, 64 k-points, bands at 4 k-points): 28 s on 4 vCPUs (Intel Xeon).", "Our DFT code, r²SCAN DFPT Γ-point phonons, permittivity and Born charges with their ground state (20 atoms, 40 k-points, 384-point k-mesh for the field's response in a reduced basis): 12 min on 16 vCPUs (AMD EPYC).", "pydefect, finite-size charge corrections, 50 runs: 1 to 8 s each on 4 vCPUs, summing to 2.0 min.", "Its runs, timed or not, include those on the perfect crystal, and any on an element, but not those behind its hull of competing phases."]}}